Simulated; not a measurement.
{"formula": "PbHfO3", "space_group": "Pbam", "property": "the elastic constants, and the bulk, shear and Young's moduli", "method": {"name": "small strains, starting from the crystal as relaxed in PBE", "program": "our DFT code", "run_in": "PBE", "as_run": ["Our DFT code strained the relaxed crystal, in PBE."], "in_general": "The cell is strained slightly along each independent direction, its atoms are relaxed, and the elastic constants are read from the stresses, in the ground state's own method and magnetic order. The moduli are Hill's means for a dense polycrystal at 0 K. They say how a perfect crystal gives at first, and nothing of when it yields or breaks. Our DFT code, VASP or ABINIT gives the forces and stresses, and our own scripts fit the constants to them. Outside our DFT code they also relax the atoms, and they correct VASP's stress for its cutoff."}, "notes": ["Our DFT code strained the relaxed crystal, in PBE."], "values": {"bulk_modulus_in_GPa": 118, "shear_modulus_in_GPa": 70, "Young's_modulus_in_GPa": 176}, "structure": {"cell": {"a": 5.926, "b": 11.818, "c": 8.26}, "sites": [["Pb", "4g", 0.2054, 0.1305, 0], ["Pb", "4h", 0.1991, 0.1251, 0.5], ["Hf", "8i", 0.2409, 0.3763, 0.2503], ["O", "4e", 0, 0, 0.2915], ["O", "4f", 0, 0.5, 0.2693], ["O", "4g", 0.2082, 0.9018, 0], ["O", "4h", 0.2293, 0.8462, 0.5], ["O", "8i", 0.0261, 0.2405, 0.2219]], "relaxed_in": "PBE", "starting_structure": "a measured one from the Crystallography Open Database"}, "notes_on_the_results": {"notes": ["Elastic constants in GPa (atoms relaxed under strains of about 1%, x along a and y in the plane of a and b): C₁₁ = 175, C₁₂ = 74.0, C₁₃ = 54.3, C₂₂ = 248, C₂₃ = 83.9, C₃₃ = 235, C₄₄ = 70.3, C₅₅ = 59.8, C₆₆ = 76.2.", "A polycrystal, by Hill's mean: bulk modulus 118 GPa, shear modulus 70.4 GPa, Young's modulus 176 GPa, Poisson's ratio 0.25."]}, "run_times": {"this_calculation": ["Our DFT code, PBE relaxation in a fixed cell for the elastic constants, 7 runs (40 atoms, 36 k-points): from 67 s (4 steps) to 2.2 min (8 steps) on 16 vCPUs, summing to 11 min."]}}